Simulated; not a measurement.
{"formula": "Mg3Ga4Al", "space_group": "Pmma", "property": "electric field gradients and quadrupole couplings", "method": {"name": "r²SCAN", "program": "dft", "known_error": "In our tests on 74 crystals, 83 quadrupole couplings of various elements lay typically 10% from the measured ones, and within 25% four times in five, though small ones can be far off."}, "notes": ["The gradients are for atoms at rest. Vzz is the tensor's principal value of largest size. A coupling is the size of eQVzz/h, for the isotope's tabulated quadrupole moment Q (Stone, IAEA, INDC(NDS)-0833, 2021). A site's number counts its element's sites in the structure's order."], "caution": "Some of these results are doubtful; see the notes after them.", "structure": {"cell": {"a": 9.64, "b": 6.02, "c": 4.979}, "sites": [["Mg", "2a", 0, 0, 0], ["Mg", "2e", 0.25, 0, 0.3867], ["Mg", "2f", 0.25, 0.5, 0.361], ["Ga", "4h", 0, 0.261, 0.5], ["Ga", "4k", 0.25, 0.262, 0.8688], ["Al", "2b", 0, 0.5, 0]], "relaxed_in": "r²SCAN", "starting_structure": "a calculated one from the Alexandria database"}, "values": {"sites": {"Mg1": {"Vzz_1e21_V_per_m2": 0.29, "asymmetry": 0.78, "isotope": "25Mg", "quadrupole_coupling_size_MHz": 1.41, "highest_NQR_line_MHz": 0.388}, "Mg2": {"Vzz_1e21_V_per_m2": -0.29, "asymmetry": 0.48, "isotope": "25Mg", "quadrupole_coupling_size_MHz": 1.41, "highest_NQR_line_MHz": 0.407}, "Mg3": {"Vzz_1e21_V_per_m2": 0.1, "asymmetry": 0.74, "isotope": "25Mg", "quadrupole_coupling_size_MHz": 0.468, "highest_NQR_line_MHz": 0.129}, "Ga1": {"Vzz_1e21_V_per_m2": -3.0, "asymmetry": 0.54, "isotope": "69Ga", "quadrupole_coupling_size_MHz": 12.4, "highest_NQR_line_MHz": 6.5}, "Ga2": {"Vzz_1e21_V_per_m2": -2.2, "asymmetry": 0.45, "isotope": "69Ga", "quadrupole_coupling_size_MHz": 9.08, "highest_NQR_line_MHz": 4.69}, "Al": {"Vzz_1e21_V_per_m2": 0.22, "asymmetry": 0.71, "Vzz_axis": "at 43° to its shortest bond (to Ga)", "isotope": "27Al", "quadrupole_coupling_size_MHz": 0.791, "highest_NQR_line_MHz": 0.219}}}, "ground_state": {"method": "r²SCAN", "program": "dft", "energy_above_hull_meV_per_atom": 86, "magnetic_order": "none"}, "notes_on_the_results": {"notes": ["At Al, a coarser mesh of k-points changes the gradient by 14%.", "By Löwdin's projections, Al's p orbital along the axis of Vzz holds 0.62 electrons, and the two across it 0.74 each on average. These counts move charge from anions to cations, so they compare only between sites with like neighbours, and to about 0.03 electron. In our tests an imbalance of under 0.2 electron followed the gradient poorly.", "At Mg1, Mg2, Mg3, Ga1 and Ga2, a coarser mesh of k-points may change the gradient by up to a quarter, or by 0.04 × 10²¹ V/m² where it is small."]}, "run_times": {"this_property": ["r²SCAN single point with electric field gradients, 2 runs (16 atoms): 11 s (320 k-points) and 17 s (640 k-points) on 16 vCPUs (AMD EPYC).", "r²SCAN single point (16 atoms, 320 k-points): 17 s on 16 vCPUs (AMD EPYC).", "Together these used 12 vCPU-minutes."]}}